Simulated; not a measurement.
{"formula": "LiCaSnN", "space_group": "I4mm", "property": "band gap", "method": {"name": "HSE06, without phonons or spin–orbit coupling, but for the values that name the coupling", "program": "dft", "known_error": "In our tests HSE06 closed several narrow gaps, of up to 0.3 eV, and an optical one of 0.75 eV. A zero can also be false where the real crystal has a lower symmetry."}, "notes": ["The calculation keeps the crystal's symmetry, so it could miss a gap that needs orbitals or charges to order, or atoms to pair."], "structure": {"cell": {"a": 3.56, "c": 11.003}, "sites": [["Li", "2a", 0, 0, 0], ["Ca", "2a", 0, 0, 0.3292], ["Sn", "2a", 0, 0, 0.6357], ["N", "2a", 0, 0, 0.8255]], "relaxed_in": "r²SCAN", "starting_structure": "a calculated one from the Alexandria database"}, "values": {"band_gap_eV": 0.0, "band_gap_with_spin_orbit_eV": 0.0}, "ground_state": {"method": "r²SCAN", "program": "dft", "energy_above_hull_meV_per_atom": 0, "band_gap_eV": 0.0, "band_gap_with_spin_orbit_eV": 0.0, "magnetic_order": "none"}, "notes_on_the_results": {"notes": ["When HSE06 is made self-consistent with spin–orbit coupling, there is still no gap."]}, "run_times": {"this_property": ["HSE06 single point with band energies (4 atoms, 243 k-points, bands at 3 k-points): 10 s on 16 vCPUs (Intel Xeon).", "r²SCAN+SOC single point with band energies (4 atoms, 400 k-points, with a search for the band edges over many further k-points): 12 s on 16 vCPUs (Intel Xeon).", "HSE06+SOC single point with band energies (4 atoms, 243 k-points, bands at 2 k-points): 1.8 min on 16 vCPUs (Intel Xeon).", "Together these used 35 vCPU-minutes."]}}